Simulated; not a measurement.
{"material": "amorphous WO₃", "defect": "Cl in place of O", "method": "These results are calculated by density functional theory, in the hybrid HSE06 unless a key names another functional. The film is modelled by 6 periodic cells, with no surface, which were chosen from 7 for a low energy and a wide gap. First the learned potential PET-MAD-S 1.6 quenched them from the melt at about 70 K/ps, with springs to keep hot anions from pairing. r²SCAN then aged each by keeping whichever of over 100 local disturbances lowered it, and r²SCAN+rVV10 relaxed it to zero stress. Plain r²SCAN then relaxed its atoms once more. Each site is a random O atom of a cell. The film only relaxes about the defect, and isn't melted or annealed with it, so an impurity that was there during growth may be bonded otherwise. Our plane-wave PAW DFT code relaxed each charge at fixed volume and spin, first in r²SCAN (500 eV) from distorted starts and from the neighbouring charges' structures, and then in HSE06 (450 eV) from the best of those, at Γ. Spin–orbit coupling and zero-point motion are left out. Charged cells have Kumagai and Oba's correction, and vertical levels that of Gake et al., both in our own code, with the film's dielectric constants from perturbation theory in r²SCAN, at Γ in one to three of its cells.", "known_error": "In our tests, mostly on vacancies, H and main-group guests in oxides and nitrides, a site's thermodynamic level in HSE06 moved by 0.05 eV in VASP at the same structures (root mean square), by 0.2 in a cell four times as large, and by 0.2 with 60% more starts, which moved a mean of six sites by 0.1. Most hardly moved, and a few by 1 eV or more. Those starts moved HSE06's vertical levels by 0.4 eV, and formation energies in both HSE06 and r²SCAN by 0.2, apart from two sites in Si₃N₄. Where we compared them, HSE06's gaps of such cells lay from about 1.5 eV under measured ones (SiO₂ and AlN) to about 1 over (Nb₂O₅), so whether a level near an edge is in a real film's gap isn't settled.", "check_against_measurements": "In HSE06, eleven vertical levels in amorphous oxides were 0.9 eV from measured absorption, photoemission and detrapping energies (root mean square), which misses our bar of 0.6, though an absorption also has the attraction that these leave out. The error in a change was 1.2 eV, against 2.1 for predicting none. HSE06's thermodynamic levels in two silicate glasses failed against redox potentials in melts: under 80% of pairs were in order, and changes were worse than predicting none. A melt compensates each charge and these cells don't, and the errors follow the defect's charge, by about 1 eV for each unit.", "warnings": [], "definitions": "A level is the Fermi level at which two relaxed charges are equal in energy, whatever barrier lies between them. A vertical level keeps the atoms of its first charge, and has no attraction between electron and hole. Each method's edges are its own highest filled and lowest empty levels of the same cell with nothing added. They can be tail states, and they and the film's own traps can lie on the miscoordinated atoms that a fast quench leaves. U is the level at which a charge gains an electron less that at which it loses one. It is given only at sites where every carrier is on or beside the defect, so its mean needn't be the difference of the mean levels. A carrier counts as spread if under about half of it lies in a sphere of 15 atoms' volume. So small a cell can't hold a shallow, hydrogen-like state. A state with no unpaired electron is spin-restricted. Each method has its own state of each charge, which is the lowest that it found, except that one with a spread carrier has to be 0.7 eV lower to count, and one with a carrier trapped elsewhere 0.5 eV. Charges that weren't tried can be lower, as the film itself can trap further carriers. A bond is any contact within 0.45 Å of the covalent radii's sum that no third atom bridges at over 80°. Formation energies have the Fermi level at the method's own valence edge, and exchange atoms with Cl₂ molecules and O₂ molecules. They leave out what the glass itself gained, where undoing the defect shows a gain.", "charges_tried": ["+1", "0", "−1"], "sites": 6, "levels": [{"charges": "+1/0", "above_valence_edge_in_hse06_ev": {"mean": 3.28, "standard_deviation": 0.17, "sites": 6}, "below_conduction_edge_in_hse06_ev": {"mean": 0.48, "standard_deviation": 0.14, "sites": 6}, "above_valence_edge_by_site_in_hse06_ev": [3.49, 3.18, 3.17, 3.45, 3.07, 3.33], "above_valence_edge_where_all_carriers_are_on_or_beside_the_defect_in_hse06_ev": {"mean": 3.22, "standard_deviation": 0.17, "sites": 4}, "above_valence_edge_in_r2scan_ev": {"mean": 2.51, "standard_deviation": 0.18, "sites": 6}, "notes_on_hse06": ["At 4 of the 6 sites the spin changes on the atoms beside the Cl, and hardly on the Cl itself.", "At 2 of the 6 sites a carrier lies mainly on the film's atoms beyond the defect's first neighbours at charge 0, in a trap that the film has anyway or that the defect made."]}, {"charges": "0/−1", "above_valence_edge_in_hse06_ev": {"mean": 3.46, "standard_deviation": 0.29, "sites": 6}, "below_conduction_edge_in_hse06_ev": {"mean": 0.31, "standard_deviation": 0.17, "sites": 6}, "above_valence_edge_by_site_in_hse06_ev": [3.65, 3.91, 3.14, 3.51, 3.25, 3.29], "above_valence_edge_where_all_carriers_are_on_or_beside_the_defect_in_hse06_ev": {"mean": 3.91, "sites": 1}, "above_valence_edge_in_r2scan_ev": {"mean": 2.71, "standard_deviation": 0.21, "sites": 6}, "notes_on_hse06": ["At 3 of the 6 sites a carrier lies mainly on the film's atoms beyond the defect's first neighbours at charge −1, in a trap that the film has anyway or that the defect made.", "At 2 of the 6 sites a carrier lies mainly on the film's atoms beyond the defect's first neighbours at charge 0 and −1, in a trap that the film has anyway or that the defect made.", "At 1 of the 6 sites the spin changes on the atoms beside the Cl, and hardly on the Cl itself."]}, {"charges": "+1/−1", "above_valence_edge_in_hse06_ev": {"mean": 3.37, "standard_deviation": 0.19, "sites": 6}, "below_conduction_edge_in_hse06_ev": {"mean": 0.4, "standard_deviation": 0.06, "sites": 6}, "above_valence_edge_by_site_in_hse06_ev": [3.57, 3.55, 3.16, 3.48, 3.16, 3.31], "above_valence_edge_where_all_carriers_are_on_or_beside_the_defect_in_hse06_ev": {"mean": 3.55, "sites": 1}, "above_valence_edge_in_r2scan_ev": {"mean": 2.61, "standard_deviation": 0.19, "sites": 6}, "notes_on_hse06": ["At 5 of the 6 sites a carrier lies mainly on the film's atoms beyond the defect's first neighbours at charge −1, in a trap that the film has anyway or that the defect made."]}], "vertical_levels": [{"from_charge": "0", "to_charge": "+1", "above_valence_edge_in_hse06_ev": {"mean": 2.14, "standard_deviation": 0.07, "sites": 4}, "below_conduction_edge_in_hse06_ev": {"mean": 1.61, "standard_deviation": 0.15, "sites": 4}, "above_valence_edge_by_site_in_hse06_ev": [null, 2.13, 2.16, 2.22, 2.04, null], "notes_on_hse06": ["At 2 of the 6 sites there is no value, as a carrier lay away from the defect, the orbital nearest the gap wasn't the defect's, the changed state wasn't found on it, or a calculation failed. The mean leaves such sites out."]}, {"from_charge": "−1", "to_charge": "0", "above_valence_edge_in_hse06_ev": {"mean": 2.45, "sites": 1}, "below_conduction_edge_in_hse06_ev": {"mean": 1.48, "sites": 1}, "above_valence_edge_by_site_in_hse06_ev": [null, 2.45, null, null, null, null], "notes_on_hse06": ["At 5 of the 6 sites there is no value, as a carrier lay away from the defect, the orbital nearest the gap wasn't the defect's, the changed state wasn't found on it, or a calculation failed. The mean leaves such sites out."]}], "u_by_charge_in_hse06_ev": {"0": {"mean": 0.72, "sites": 1}}, "states_in_hse06": [{"charge": "+1", "sites_where_it_is_the_lowest_of_the_charges_tried_somewhere_in_the_gap": 6, "sites_by_unpaired_electrons": {"0": 6}, "bonds_of_the_added_Cl": {"W": {"mean_number": 2.2, "mean_length_angstrom": 2.58}}, "formation_energy_in_hse06_ev": {"mean": -0.94, "standard_deviation": 0.42, "sites": 6}, "formation_energy_in_r2scan_ev": {"mean": -0.17, "standard_deviation": 0.41, "sites": 6}}, {"charge": "0", "sites_by_where_its_carriers_lie": {"on or beside the defect": 4, "some trapped elsewhere in the film": 2}, "sites_where_it_is_the_lowest_of_the_charges_tried_somewhere_in_the_gap": 4, "sites_by_unpaired_electrons": {"1": 6}, "sites_by_element_with_most_spin": {"W": 6}, "the_guests_spin_and_bonds_are_of": "the 4 of these sites with no carrier elsewhere", "spin_on_the_added_Cl_where_the_state_has_unpaired_electrons": {"mean": 0.03, "standard_deviation": 0.01, "sites": 4}, "bonds_of_the_added_Cl": {"W": {"mean_number": 2.2, "mean_length_angstrom": 2.59}}, "formation_energy_in_hse06_ev": {"mean": 2.34, "standard_deviation": 0.35, "sites": 6}, "formation_energy_in_r2scan_ev": {"mean": 2.34, "standard_deviation": 0.42, "sites": 6}}, {"charge": "−1", "sites_by_where_its_carriers_lie": {"some trapped elsewhere in the film": 5, "on or beside the defect": 1}, "sites_where_it_is_the_lowest_of_the_charges_tried_somewhere_in_the_gap": 6, "sites_by_unpaired_electrons": {"2": 5, "0": 1}, "sites_by_element_with_most_spin": {"W": 5}, "the_guests_spin_and_bonds_are_of": "the 1 of these sites with no carrier elsewhere", "bonds_of_the_added_Cl": {"W": {"mean_number": 2.0, "mean_length_angstrom": 2.35}}, "formation_energy_in_hse06_ev": {"mean": 5.8, "standard_deviation": 0.57, "sites": 6}, "formation_energy_in_r2scan_ev": {"mean": 5.05, "standard_deviation": 0.56, "sites": 6}}], "film": {"cells": 6, "atoms_in_a_cell": {"O": 81, "W": 27}, "atoms_of_all_its_cells_by_number_of_bonds_in_r2scan": {"O": {"1": 110, "2": 355, "3": 20, "4": 1}, "W": {"4": 9, "5": 70, "6": 83}}, "density_in_r2scan_rvv10_g_per_cm3": 5.28, "static_dielectric_constant_in_r2scan": 15.91, "electronic_dielectric_constant_in_r2scan": 3.56, "gap_in_hse06_ev": 3.77, "gap_in_r2scan_ev": 2.71, "cells_found_to_trap_one_hole_stably_with_nothing_added_in_hse06": "6 of 6", "level_of_that_hole_above_valence_edge_in_hse06_ev": {"mean": 0.99, "standard_deviation": 0.1, "sites": 6}, "cells_found_to_trap_one_electron_stably_with_nothing_added_in_hse06": "6 of 6", "level_of_that_electron_above_valence_edge_in_hse06_ev": {"mean": 3.38, "standard_deviation": 0.18, "sites": 6}}, "run_times": ["a batch of r²SCAN relaxations in our DFT code, 89 runs (108 atoms): 14 to 798 s each on 16 vCPUs (AMD EPYC).", "a batch of HSE06 relaxations in our DFT code, 50 runs (2 to 108 atoms): 10 to 2,359 s each on 16 vCPUs (AMD EPYC).", "a batch of HSE06 single points in our DFT code, 4 runs (108 atoms): 55 to 157 s each on 16 vCPUs (AMD EPYC)."]}